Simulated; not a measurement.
{"formula": "AlSb", "space_group": "F-43m", "property": "point defect", "of": {"defect": "Te on Sb's site"}, "method": {"name": "r²SCAN+rVV10 supercell at one k-point, searched from several starting structures in PBEsol, corrected for its size, and set against HSE06's band edges, with the energies of the states that are stable or nearly so from a larger supercell of 128 atoms", "program": "VASP 6.6.1, with our DFT code for the band edges and the permittivity, and pydefect 0.10.1 for the correction", "known_error": "Twenty donors' levels were 0.15 eV from measured ones on average, but the seven deeper than 0.1 eV were 0.4 off and the worst 1.4; formation energies were 0.5 eV off for Schottky and Frenkel pairs, nearly all in halides, and a like calculation of neutral oxygen vacancies was 0.8 eV off; those tests had no larger supercell."}, "notes": ["Charges from +1 to −1 were calculated, in a supercell of 54 atoms whose images lie 13.1 Å apart. There, at one mean-value k-point, away from Γ, VASP relaxed nine defect structures with PBEsol, and then, with r²SCAN+rVV10, the best at each charge that the defect held. A relaxation stops, often at its first step in the second functional, once it is predicted to gain under 4 meV more in the first or 8 meV in the second, and that gain is counted. One that runs out of steps may have up to 50 meV left. The size correction (after Kumagai and Oba) uses a static permittivity of 11.4.", "Only the nearest neighbours are listed, so longer bonds may be left out.", "The remaining notes are on the crystal's structure and ground state.", "The gap in r²SCAN+rVV10 is typically 20 to 30% too narrow, by our tests.", "With spin–orbit coupling a gap in r²SCAN+rVV10 is usually too narrow, so it needn't be nearer the real one than the gap without."], "caution": "Some of these results are doubtful; see the notes after them.", "values": {"host_band_gap_eV": 1.76, "stable_charges": [1, -1], "further_charges_may_be_stable": true, "transition_levels": [{"charges": "+1/-1", "above_valence_band_eV": 1.64, "below_conduction_band_eV": 0.12}], "formation_energy_with_fermi_level_at_valence_band_top_eV": {"+1": -0.41, "-1": 2.87}, "formation_energy_with_fermi_level_in_mid_gap_eV": 0.48, "growth_for_these_energies": {"favours_the_defect": "most", "chemical_potentials_from_elements_at_0_K_eV": {"Te": -0.88, "Sb": -0.48}, "in_equilibrium_with": ["elemental Al", "solid Al₇Te₁₀ from the Materials Project"]}}, "structure": {"cell": {"a": 6.158}, "sites": [["Al", "4a", 0, 0, 0], ["Sb", "4c", 0.25, 0.25, 0.25]], "relaxed_in": "r²SCAN+rVV10", "starting_structure": "a measured one from the Crystallography Open Database"}, "ground_state": {"method": "r²SCAN+rVV10", "program": "our DFT code", "energy_above_hull_meV_per_atom": 0, "magnetic_order": "none"}, "notes_on_the_results": {"notes": ["Aligned by the mean electrostatic potential, HSE06's valence-band top lies 0.21 eV below r²SCAN+rVV10's, and its conduction-band bottom 0.13 eV above r²SCAN+rVV10's, whose gap is 1.42 eV with the supercell's settings. These values leave out spin–orbit coupling, which narrows the ground state's gap by 0.21 eV. Unless it is said below, a deep level stays put while those edges move, so its depth changes by that edge's shift.", "With r²SCAN+rVV10, VASP also relaxed the states that are stable or nearly so in a larger supercell, of 128 atoms whose images lie 17.4 Å apart, and corrected them likewise. That changed their energies by 0.00 eV at +1, −0.04 eV at 0 and +0.02 eV at −1. The results include those changes, while the structures and any other state's energy are the first cell's. Counting from the valence-band top, the first cell alone gave (+1/−1) at 1.63 eV.", "The level (+1/−1) takes more than one electron at once, but there the charge 0 lies 0.09 eV higher by a hydrogen-like estimate, so near that a negative U isn't shown.", "At a charge of +1, it has 4 Al at 2.76 Å, where Sb had 4 Al at 2.67 Å. At a charge of −1, it has 3 Al at 2.70 Å, where Sb had 4 Al at 2.67 Å, and one Al atom has moved 1.9 Å away from the defect's site.", "With the Fermi level less than 0.41 eV above the valence-band top its energy is below zero, so it would form until it had pushed the Fermi level back."]}, "run_times": {"this_property": ["Our DFT code, r²SCAN single point, 2 runs (2 atoms): 2 s (6×6×6 k-mesh) and 2 s (9×9×9 k-mesh) on 4 vCPUs (AMD EPYC).", "Our DFT code, r²SCAN single point with band energies, 3 runs (2 atoms): from 2 s (6×6×6 k-mesh, bands at 46 k-points) to 3 s (6×6×6 k-mesh, bands at 19 k-points) on 4 vCPUs (AMD EPYC), summing to 7 s.", "Our DFT code, HSE06 single point with band energies (2 atoms, 6×6×6 k-mesh, bands at 3 k-points): 6 s on 16 vCPUs (AMD EPYC).", "Our DFT code, r²SCAN DFPT Γ-point phonons, permittivity and Born charges with their ground state (2 atoms, 6×6×6 k-mesh, 11×11×11 k-mesh for the density and further k-points of its own for the field's response): 11 s on 4 vCPUs (AMD EPYC).", "pydefect, finite-size charge corrections, 10 runs: 2 to 3 s each on 4 vCPUs, summing to 23 s.", "Its runs, timed or not, include those on the perfect crystal, and any on an element, but not those behind its hull of competing phases."]}}